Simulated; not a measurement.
{"formula": "Tl2LaYS4", "space_group": "P2/m", "property": "Bader charges", "method": {"name": "r²SCAN+rVV10, with Bader's analysis of the density", "program": "our DFT code", "known_error": "In our tests on over 100 crystals, our DFT code's and VASP's mean charges of an element differed by 0.01 e in the median, and by about 0.3 e at most, in perchlorates, where our DFT code's match a calculation with all the electrons."}, "notes": ["A Bader charge is not an oxidation state: in a salt it's usually smaller, and in an alloy it also counts how the atoms share the space.", "Our own script averages the atoms' charges, and gives any maximum of the density on a bond between two like atoms of a non-metal or metalloid to those atoms.", "The values leave out spin–orbit coupling.", "The remaining notes are on the crystal's structure and ground state.", "The gap in r²SCAN+rVV10 is typically 20 to 30% too narrow, by our tests.", "With spin–orbit coupling a gap in r²SCAN+rVV10 is usually too narrow, so it needn't be nearer the real one than the gap without."], "values": {"mean_charges_e": {"Tl": 0.61, "La": 1.9, "Y": 2.02, "S": -1.28}, "mean_basin_volumes_Å3": {"Tl": 30.5, "La": 20.9, "Y": 14.8, "S": 30.4}}, "structure": {"cell": {"a": 7.15, "b": 4.121, "c": 7.783, "beta": 107.75}, "sites": [["Tl", "1a", 0, 0, 0], ["Tl", "1e", 0.5, 0.5, 0], ["La", "1f", 0, 0.5, 0.5], ["Y", "1g", 0.5, 0, 0.5], ["S", "2m", 0.2476, 0, 0.7063], ["S", "2n", 0.2771, 0.5, 0.298]], "relaxed_in": "r²SCAN+rVV10", "starting_structure": "a calculated one from the Alexandria database"}, "ground_state": {"method": "r²SCAN+rVV10", "program": "our DFT code", "energy_above_hull_meV_per_atom": 17, "magnetic_order": "none"}, "run_times": {"this_property": ["Our DFT code, r²SCAN+rVV10 single point with Bader charges (8 atoms, 168 k-points): 15 s on 4 vCPUs (Intel Xeon)."]}}